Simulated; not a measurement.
{"formula": "HoN", "space_group": "Fm-3m", "property": "Seebeck coefficient against doping and temperature", "of": {"carriers": "electrons"}, "method": {"name": "Boltzmann equation at a constant relaxation time, on HSE06's bands without spin–orbit coupling, as our own script fitted them to its levels and r²SCAN's", "program": "Our DFT code and BoltzTraP2 26.3.1", "known_error": "In our tests on 16 doped crystals with gaps under 1 eV in r²SCAN, it missed 66 measured coefficients by 20 μV/K in the median, and nine in ten by under 70. Those tests were with spin–orbit coupling."}, "notes": ["BoltzTraP2 interpolated the bands from 184 k-points that symmetry leaves distinct, and misses further points near the edges by about 2 meV.", "Each mass is that of one parabolic band with as many electrons and the same conductivity or Seebeck coefficient. Those are of the electrons alone, and count the undoped crystal's own among them.", "While one sign of carrier conducts, the coefficient depends on how the relaxation time changes with energy, and not on its length. The second set of values has scattering in proportion to the density of states, which in doped crystals missed measurements by more, nearly always falling short, and sometimes had the wrong sign.", "The highest power factor is sought among the dopings of 10¹⁷ to 10²¹ per cm³ that give the coefficient the carriers' own sign, and leave the Fermi level within 0.5 eV of the gap.", "Doping only moves the Fermi level in the static crystal's bands, which is crude at 10²¹ per cm³. Phonon drag and polarons are left out, and whether the crystal can be so doped or so heated isn't calculated.", "The remaining notes are on the crystal's structure and ground state.", "Ho is calculated as trivalent, with its 4f electrons held in the core, so their moment and levels are left out. Its PAW file is pslibrary's, regenerated with an added f projector that was set by agreement with VASP."], "caution": "Some of these results are doubtful; see the notes after them.", "values": {"net_doping_per_cm3": [1e+18, 1e+19, 1e+20, 1e+21], "seebeck_coefficient_microvolt_per_K": {"300 K": [-427, -234, -81, null], "600 K": [-518, -322, -143, null], "900 K": [-504, -374, -188, null]}, "seebeck_coefficient_with_scattering_by_density_of_states_microvolt_per_K": {"300 K": [-376, -189, -52, null], "600 K": [-467, -272, -101, null], "900 K": [-490, -322, -140, null]}, "conductivity_over_relaxation_time_1e18_per_ohm_m_s": {"300 K": [0.13, 1.3, 12, null], "600 K": [0.13, 1.2, 12, null], "900 K": [0.14, 1.2, 11, null]}, "undoped_seebeck_coefficient_microvolt_per_K": {"600 K": -288, "900 K": -199}, "undoped_seebeck_coefficient_with_scattering_by_density_of_states_microvolt_per_K": {"600 K": -575, "900 K": -410}, "undoped_conductivity_over_relaxation_time_1e18_per_ohm_m_s": {"600 K": 0.0018, "900 K": 0.059}, "undoped_carriers_of_each_sign_per_cm3": {"600 K": 9600000000000000.0, "900 K": 3.3e+17}, "fermi_level_above_the_conduction_band_bottom_eV": {"300 K": [-0.06, 0.0, 0.12, null], "600 K": [-0.18, -0.06, 0.1, null], "900 K": [-0.32, -0.14, 0.07, null]}, "conductivity_mass_in_electron_masses": {"300 K": [0.21, 0.21, 0.23, null], "600 K": [0.23, 0.23, 0.24, null], "900 K": [0.24, 0.24, 0.25, null]}, "seebeck_mass_in_electron_masses": {"300 K": [0.6, 0.6, 0.61, null], "600 K": [0.6, 0.61, 0.61, null], "900 K": [0.61, 0.62, 0.62, null]}, "highest_power_factor_over_relaxation_time_1e10_W_per_m_K2_s": {"300 K": 9.0, "600 K": 24, "900 K": 43}, "doping_at_that_power_factor_per_cm3": {"300 K": 4e+19, "600 K": 1e+20, "900 K": 2e+20}, "seebeck_coefficient_at_that_power_factor_microvolt_per_K": {"300 K": -133, "600 K": -138, "900 K": -138}, "gap_of_these_bands_eV": 0.89}, "structure": {"cell": {"a": 4.852}, "sites": [["Ho", "4a", 0, 0, 0], ["N", "4b", 0.5, 0.5, 0.5]], "relaxed_in": "r²SCAN", "starting_structure": "a measured one from the Crystallography Open Database"}, "ground_state": {"method": "r²SCAN", "program": "our DFT code", "energy_above_hull_meV_per_atom": 0, "magnetic_order_without_4f_moments": "none"}, "notes_on_the_results": {"notes": ["The bands are r²SCAN's, corrected by a fit to HSE06's own levels at 64 k-points. Near the edges the fit misses a point that is left out of it by about 1 meV, on average.", "The bands have a gap of 0.89 eV, against a gap of 0.41 eV in r²SCAN. The 4f electrons of Ho are held in the core. That leaves out their moments, which would scatter the carriers, and their levels, which may lie in the gap and trap them.", "Within 0.3 eV of their bottom, the conduction bands have minima at X (3 valleys). Valleys with a barrier of under 15 meV between them count as one.", "These bands leave out spin–orbit coupling, which our DFT code can't give with the PAW files that we made to hold 4f in the core. It would change the coefficient wherever it splits or moves a band's edge. In VASP's r²SCAN, the bands have a gap of 0.39 eV with it, and a gap of 0.44 eV without.", "The undoped crystal's own electrons and holes change the coefficient by 10 μV/K or more up to 10¹⁸ per cm³ at 900 K, and the second set's often at heavier doping and lower temperature too. Those values hang on the gap, and on giving electrons and holes the same relaxation time.", "The undoped values hang on the gap, and the coefficient above all on the assumption that electrons and holes have the same relaxation time. At 600 K they hold only for a perfect crystal, since a real one's defects can outnumber so few carriers. At 300 K the gap is too wide for the sums to give them.", "A null Seebeck coefficient at one doping is where the Fermi level would lie over 0.5 eV beyond the gap, which wasn't calculated.", "The remaining notes are on the crystal's structure and ground state.", "In r²SCAN, a gap as narrow as this crystal's is often half the real one, or less."]}, "run_times": {"this_property": ["Our DFT code, r²SCAN single point with band energies, 7 runs (2 atoms, 9×9×9 k-mesh): from 4 s (bands at 56 k-points) to 6 s (bands at 4 k-points) on 4 vCPUs, summing to 31 s.", "Gaussian-process model of a hybrid's correction to the bands, 3 runs: 1 to 2 s each on 4 vCPUs (AMD EPYC), summing to 5 s.", "Our DFT code, HSE06 single point with band energies, 2 runs (2 atoms, 6×6×6 k-mesh, light settings): 26 s (bands at 20 k-points) and 44 s (bands at 28 k-points) on 16 vCPUs (AMD EPYC).", "BoltzTraP2, band interpolation and Boltzmann transport (2 atoms, 4 bands, 184 irreducible k-points): 25 s on 4 vCPUs (AMD EPYC).", "BoltzTraP2, band interpolation and search for valleys (2 atoms, 4 bands, 184 irreducible k-points): 30 s on 4 vCPUs (AMD EPYC).", "Together these used 25 vCPU-minutes."]}}